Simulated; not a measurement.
{"formula": "GeAt4O12", "space_group": "P-1", "property": "point defect", "of": {"defect": "F on O's site", "site": ["O", "2i", 0.2694, 0.1092, 0.5484]}, "method": {"name": "HSE06 supercell at one k-point, with the atoms held where r²SCAN left them after a search in PBEsol, and corrected for its size", "program": "VASP 6.6.1, with our DFT code for the band gap and the permittivities, and pydefect 0.10.1 for the correction", "known_error": "Twenty donors' levels were 0.13 eV from measured ones on average, but the eight deeper than 0.1 eV were 0.3 off and the worst 1.2."}, "notes": ["Only the nearest neighbours are listed, so longer bonds may be left out.", "The remaining notes are on the crystal's structure and ground state.", "Nearly all the compounds of At from which the hull is built are copies of like elements' compounds, so a missing competing phase is likelier than usual.", "Spin–orbit coupling, left out unless a result names it, is strong in At. In our r²SCAN tests it raised four astatides' formation energies by 0.2 eV per At atom, lowered KAtF₄'s by as much, and narrowed the astatides' gaps by up to 0.9 eV.", "The gap in r²SCAN is typically 20 to 30% too narrow, by our tests.", "With spin–orbit coupling a gap in r²SCAN is usually too narrow, so it needn't be nearer the real one than the gap without."], "caution": "Some of these results are doubtful; see the notes after them.", "values": {"host_band_gap_eV": 3.3, "stable_charges": null, "transition_levels": [{"charges": "+1/-1", "above_valence_band_eV": null, "below_conduction_band_eV": null}]}, "structure": {"cell": {"a": 5.065, "b": 6.019, "c": 8.132, "alpha": 88.39, "beta": 87.1, "gamma": 89.83}, "sites": [["Ge", "1a", 0, 0, 0], ["At", "2i", 0.0113, 0.7181, 0.3345], ["At", "2i", 0.4894, 0.7794, 0.728], ["O", "2i", 0.1593, 0.2391, 0.8773], ["O", "2i", 0.1894, 0.0426, 0.1934], ["O", "2i", 0.179, 0.5712, 0.6087], ["O", "2i", 0.2694, 0.1092, 0.5484], ["O", "2i", 0.2723, 0.8001, 0.9319], ["O", "2i", 0.3437, 0.4954, 0.2167]], "relaxed_in": "r²SCAN", "starting_structure": "a guess, made by putting other elements into another crystal's structure, with its cell estimated from like compounds, by learned potentials and a fit to DFT's volumes"}, "ground_state": {"method": "r²SCAN", "program": "our DFT code", "energy_above_hull_meV_per_atom": 58, "magnetic_order": "none"}, "notes_on_the_results": {"notes": ["Charges from +1 to −1 were calculated, in a supercell of 68 atoms whose images lie 10.1 Å apart. There, at one mean-value k-point, away from Γ, VASP relaxed 13 defect structures with PBEsol, and then, with r²SCAN, the best at each charge that the defect held. A relaxation stops, often at its first step in the second functional, once it is predicted to gain under 4 meV more in the first or 8 meV in the second, and that gain is counted. One that runs out of steps may have up to 50 meV left. The size correction (after Kumagai and Oba) uses a static permittivity of 14 to 34 by axis. Of three sites it is on the one that is lowest at a charge of +1, by 0.34 and 0.41 eV in PBEsol. Its other charges were started only there, and on another site its levels may differ. Of the six sites that O has, only three were calculated.", "VASP then ran HSE06 on four of the defect's structures and on the perfect cell, with the atoms held. Those are the states that were stable in r²SCAN or might become so, and the hybrid hasn't tested any other charge. The valence-band top is the perfect cell's highest level, moved by r²SCAN's step from its k-point to the true top, and the gap of 3.3 eV is HSE06's by our DFT code. These values leave out spin–orbit coupling, which narrows the ground state's gap by 0.44 eV.", "As the Fermi level rises through the gap, the defect's charge seems to go from +1 to −1. (+1/−1) isn't settled: at a charge of 0, the study in r²SCAN, with self-interaction taken out, traps its electron, and the hybrid binds it less than that study does, and by under 0.6 eV if at all, on a structure from that study. Whatever that state's energy, the charges +1 and −1 cross 2.57 eV above the valence-band top and 0.73 eV below the conduction-band bottom, so the donor level is at least that deep. The charge of −1 may not be stable at all, since the state at a charge of 0 may lie lower.", "Counting from the valence-band top, the study from r²SCAN's energies, in the same gap, has (+1/0) at 2.44 eV; (0/−1) unsettled at 2.65 eV. That study's energy at a charge of 0 isn't plain r²SCAN's, whose self-interaction tends to spread a carrier. The trapped electron's energy is taken from its orbital, as calculated in the same structure without that carrier. Not all of that study's levels are settled.", "At a charge of +1, it has 3 At at 2.25 to 2.73 Å, where O had 3 At at 1.98 to 2.70 Å. At a charge of −1, it has 3 At at 2.28 to 2.75 Å, where O had 3 At at 1.98 to 2.70 Å, and one O atom has moved 1.0 Å off its site.", "At a charge of −1, HSE06 leaves a force of 0.8 eV/Å, net of any in the perfect cell, on an atom, so that state might gain up to some tenths of an eV by relaxing. With self-interaction taken out, the study in r²SCAN traps an electron 0.86 eV from the conduction-band bottom, at a charge of 0. Methods can differ by half an eV or more on such a carrier, even on one structure.", "These further numbers aren't settled. A state at a charge of 0 isn't counted, since a carrier is bound less than in r²SCAN with its self-interaction taken out. If it is counted, then by HSE06's own states, at +1, 0 and −1, the metastable (+1/0) lies 0.52 eV below the conduction-band bottom.", "HSE06 often makes so wide a gap too narrow, by a few tenths of an eV or, in the widest, by over 2 eV, so levels may lie further from one edge or both than is given, and one just inside the true gap may be missed."]}, "run_times": {"this_property": ["Our DFT code, r²SCAN single point (17 atoms, 40 k-points): 19 s on 4 vCPUs (Intel Xeon).", "Our DFT code, HSE06 single point with band energies (17 atoms, 40 k-points, bands at 2 k-points): 2.3 min on 16 vCPUs (Intel Xeon).", "Our DFT code, r²SCAN single point with band energies (17 atoms, 80 k-points, bands at 4 k-points): 17 s on 16 vCPUs (Intel Xeon).", "Our DFT code, r²SCAN DFPT Γ-point phonons, permittivity and Born charges with their ground state (17 atoms, 72 k-points, 384-point k-mesh for the field's response in a reduced basis): 45 min on 16 vCPUs (Intel Xeon).", "pydefect, finite-size charge corrections, 18 runs: 2 to 3 s each on 4 vCPUs, summing to 42 s.", "Its runs, timed or not, include those on the perfect crystal, and the semilocal search for the defect's structures."]}}